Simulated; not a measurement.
{"molecule": "Ga(NEtMe)2", "what": "The cross section and rate for the ionisation of bis(ethylmethylamido)gallium by electrons, with its polarisability, in the gas", "formula": "C6H16GaN2", "ligands": {"NEtMe": "ethylmethylamido"}, "about": "Each species is calculated as one molecule in vacuum, in its lowest form found. Molecules are chosen to fill series, and some have never been made.", "series": ["The ions of M(NEtMe)2, in the gas", "The ions of Ga(NEtMe)X, in the gas", "The ions of GaX2, in the gas", "The ions of GaH₂₋ₙ(NEtMe)ₙ, in the gas", "The ions of GaMe₂₋ₙ(NEtMe)ₙ, in the gas", "The ions of GaCl₂₋ₙ(NEtMe)ₙ, in the gas"], "method": {"structure": "The lowest form found of the neutral, a doublet, from starts that the learned potential OrbMol-v2 proposed. It was relaxed in ωB97X-D3(BJ), in PySCF.", "cross_section": "The binary-encounter-Bethe (BEB) model of Kim and Rudd (Phys. Rev. A 50, 3954), a formula with no fitted constant, on the binding and kinetic energies of Hartree–Fock orbitals from PySCF 2.15.1. Those are in def2-TZVP. The level with the largest share (97%) of the orbital that ωB97X-D3(BJ)'s ion lacks is moved to ωB97M-V's vertical ionisation energy, as is any that lies above that, and the others keep Hartree–Fock's energies, which are often too deep. The rates depend strongly on those levels, so they're rougher than the peak. It's the total over all the ions that a collision gives, but leaves out excitation followed by autoionisation. Orbitals of like energies are listed together. Atoms beyond Ne have that basis uncontracted, and SBKJC core potentials, after Huo and Kim (Chem. Phys. Lett. 319, 576). Ionisation from those cores is left out.", "on_G₀W₀'s_levels": "The same sum, on ωB97X-D3(BJ)'s orbitals in that basis, with their binding energies from PySCF's G₀W₀ (density-fitted, by analytic continuation), and with no level moved. Each estimates a band of the photoelectron spectrum, without spin–orbit coupling, though beyond about 20 eV a real band often breaks up into satellites. Levels that DFT puts deeper than 40 eV only keep DFT's energies, and are marked so. A level's make-up is Löwdin's, in the free atoms' orbitals. Each spin has levels of its own, which only roughly stand for the ion's multiplets.", "dipole_and_polarisability": "ωB97M-V without its VV10 term, in PySCF, with all electrons in x2c-TZVPPall and diffuse functions. The polarisability is the electronic part alone, from the dipole in small static fields."}, "checks_against_measurements": ["On 13 measured peak cross sections of main-group molecules (etchants, CO2 and halides of Si, Ga, Ge and Sn), BEB on Hartree–Fock's levels is off by a mean of 1.54 Å² (20.6%), and it misses the limits that were set beforehand (20% in values, 50% in their differences, and 85% of those with the right sign). Its mean signed error is -9.8%, and its largest is 3.71 Å². Its differences between related molecules are 38% off, and 10 of the 11 that are clearly not zero have the right sign. On those 13, BEB on G₀W₀'s levels is off by 22.7%, and misses the limits too. On 7 more (alcohols, oxides of nitrogen and C2H2), which are too few to judge, the two are off by 12.5% and 20.6%, or 16.1% and 19.5% with a rough value for SiMe4.", "The rates, and the cross sections away from the peak, aren't checked.", "On 240 measured photoelectron bands up to 20 eV, of 50 small closed-shell molecules with no metal (matched in order), G₀W₀ is off by a mean of 0.24 eV (1.6%) and at most 1.0 eV, which passes the limit of 3% that was set beforehand. On 58 measured first bands of closed shells, many with heavy atoms, G₀W₀ is off by a mean of 0.15 eV (1.3%) and at most 0.5 eV, which passes the limit of 3% that was set beforehand. Radicals' aren't checked.", "On 16 measured polarisabilities (of hydrides, halides, three metallocenes and OsO4), ωB97M-V is off by a mean of 0.31 Å³ (3.6%), which passes the limit of 6% that was set beforehand, as do its trends. It had no case like this one, so this counts as unchecked."], "vertical_ionisation_energy_eV": {"ωB97M-V": 7.09, "PBE0-D3(BJ)": 6.87, "r²SCAN-D4": 6.74, "B2GP-PLYP-D3(BJ)": 6.86}, "Hartree–Fock_orbitals_[binding_eV,kinetic_eV,electrons]": [[8.0, 35.4, 1, "moved to the ionisation energy"], [8.8, 43.2, 1], [9.3, 39.2, 2], [9.6, 38.6, 1], [11.6, 45.2, 1], [12.1, 43.5, 1], [12.9, 32.1, 2], [13.2, 36.3, 3], [13.3, 29.3, 2], [13.7, 31.9, 3], [14.2, 31.0, 2], [14.5, 28.2, 2], [15.0, 31.7, 2], [15.3, 26.8, 2], [15.7, 30.7, 2], [16.2, 30.7, 2], [16.7, 30.4, 4], [17.2, 25.2, 2], [17.7, 28.1, 2], [21.3, 39.4, 2], [21.8, 38.1, 2], [24.1, 38.8, 4], [27.1, 38.7, 4], [30.9, 226.5, 2], [31.1, 267.7, 2], [31.4, 348.4, 6], [32.4, 154.6, 3], [32.5, 130.2, 1], [122.6, 166.7, 6], [178.6, 88.6, 2], [305.7, 436.0, 12], [422.4, 601.9, 4]], "BEB_cross_section_Å²": {"8 eV": 0.127, "10 eV": 0.627, "12 eV": 1.45, "15 eV": 3.34, "20 eV": 8.25, "30 eV": 15.7, "50 eV": 22.1, "70 eV": 23.5, "100 eV": 23.0, "200 eV": 18.5, "500 eV": 11.1, "1000 eV": 6.81}, "its_peak": {"eV": 76, "Å²": 23.6}, "BEB_rate_coefficient_for_Maxwellian_electrons_m³_per_s": {"kT = 2 eV": {"value": 8.7e-16, "with_the_methods'_highest_and_lowest_ionisation_energies": [8.7e-16, 9.8e-16]}, "kT = 3 eV": {"value": 5.5e-15, "with_the_methods'_highest_and_lowest_ionisation_energies": [5.5e-15, 5.9e-15]}, "kT = 5 eV": {"value": 3.2e-14, "with_the_methods'_highest_and_lowest_ionisation_energies": [3.2e-14, 3.3e-14]}, "kT = 10 eV": {"value": 1.6e-13, "with_the_methods'_highest_and_lowest_ionisation_energies": [1.6e-13, 1.6e-13]}}, "on_G₀W₀'s_levels": {"G₀W₀_levels_[binding_eV,kinetic_eV,electrons,make-up]": [[7.2, 39.4, 1, "35% N 2p, 24% Ga 4s"], [7.9, 44.5, 1, "71% N 2p"], [8.3, 40.4, 2, "60% N 2p"], [8.6, 39.9, 1, "61% N 2p"], [10.8, 48.3, 1, "45% N 2p, 22% C 2p"], [11.1, 47.1, 1, "40% N 2p, 26% C 2p"], [12.2, 32.6, 2, "48% C 2p, 40% H 1s"], [12.4, 36.6, 3, "57% C 2p, 24% H 1s"], [12.6, 30.1, 2, "52% C 2p, 43% H 1s"], [12.8, 32.7, 3, "57% C 2p, 28% H 1s"], [13.4, 32.1, 2, "52% C 2p, 36% H 1s"], [13.7, 29.1, 2, "61% C 2p, 34% H 1s"], [14.0, 31.9, 2, "50% C 2p, 26% H 1s"], [14.3, 27.5, 2, "58% C 2p, 32% H 1s"], [14.5, 32.1, 2, "56% C 2p, 22% H 1s"], [15.0, 31.9, 2, "55% C 2p, 22% H 1s"], [15.5, 31.8, 4, "53% C 2p, 21% N 2p"], [15.8, 25.7, 2, "57% C 2p, 24% H 1s"], [16.3, 29.5, 2, "44% C 2p, 24% N 2p"], [19.1, 42.7, 3, "30% H 1s, 26% C 2p"], [19.4, 42.3, 1, "27% H 1s, 24% C 2p"], [21.4, 42.7, 4, "38% C 2s, 32% H 1s"], [23.7, 60.9, 3, "49% C 2s, 25% H 1s"], [23.9, 67.2, 1, "48% C 2s, 24% H 1s"], [25.3, 334.5, 10, "94% Ga 3d"], [27.3, 55.9, 4, "40% N 2s, 26% C 2s"], [104.6, 165.6, 6, "100% Ga 3p", "DFT's"], [155.4, 87.9, 2, "99% Ga 3s", "DFT's"], [279.7, 435.5, 12, "99% C 1s", "DFT's"], [391.5, 601.4, 4, "100% N 1s", "DFT's"]], "BEB_cross_section_Å²": {"8 eV": 0.11, "10 eV": 0.982, "12 eV": 1.98, "15 eV": 4.6, "20 eV": 10.4, "30 eV": 18.7, "50 eV": 25.4, "70 eV": 26.8, "100 eV": 26.0, "200 eV": 20.7, "500 eV": 12.4, "1000 eV": 7.58}, "its_peak": {"eV": 73, "Å²": 26.8}, "BEB_rate_coefficient_for_Maxwellian_electrons_m³_per_s": {"kT = 2 eV": 1.2e-15, "kT = 3 eV": 7.4e-15, "kT = 5 eV": 4.1e-14, "kT = 10 eV": 1.9e-13}, "agreement": "Its first level, at 7.21 eV, is 2% above ωB97M-V's vertical ionisation energy. Its peak is 14% above that on Hartree–Fock's levels, and its rate at kT = 3 eV is 34% above theirs."}, "in_ωB97M-V": {"dipole_moment_D": 0.35, "mean_polarisability_Å³": 19.8}, "atoms_in_ωB97X-D3(BJ)_Å": "Ga 0.000 0.000 0.000; C -2.657 1.605 -0.543; C -1.453 2.525 -0.394; N -0.272 1.839 0.098; C 0.854 2.738 0.283; H -2.896 1.114 0.415; H -3.544 2.172 -0.865; H -2.471 0.820 -1.294; H -1.707 3.342 0.311; H -1.245 3.020 -1.366; H 0.644 3.484 1.075; H 1.755 2.181 0.579; H 1.098 3.301 -0.641; C 3.027 0.373 2.632; C 1.551 0.008 2.452; N 1.257 -0.658 1.189; C 1.776 -2.009 1.092; H 3.181 0.904 3.586; H 3.668 -0.522 2.643; H 3.373 1.024 1.814; H 0.941 0.924 2.515; H 1.233 -0.635 3.299; H 1.411 -2.494 0.173; H 2.881 -2.034 1.058; H 1.458 -2.635 1.950", "run_times": ["ωB97X-D3(BJ) relaxations of a neutral species, with its vibrations, and its single points in four functionals and with spin–orbit coupling, and its ions at that structure, its Hartree–Fock orbitals and its dipole in small fields, in PySCF (25 atoms): 2,477 s on 8 vCPUs (AMD EPYC).", "ωB97X-D3(BJ) single points of a neutral and its cation, with the neutral's Hartree–Fock orbitals and G0W0 levels, in PySCF (25 atoms): 493 s on 8 vCPUs (Intel Xeon)."]}